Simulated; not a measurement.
{"formula": "Y10PdAl3", "space_group": "P6_3/mmc", "property": "magnetic ground state among collinear orders", "method": {"name": "r²SCAN", "program": "dft", "known_error": "On metals with no moment on V to Ni or in an f shell in our tests, it told rightly whether a magnet has a net moment or is an antiferromagnet in 4 of 7, gave moments to 7 of 18 that have no magnetic order, and made weak magnets' moments several times too large. Its competing phases and elements may have used any of our builds. Put on one zero, their energies agreed within 0.13 meV per atom in nine of ten, but about one magnetic run in fifty ended in another state."}, "notes": ["The moments are spins alone, and a site's is that within a sphere whose radius is about 0.4 of its atom's shortest bond.", "A label such as Y1 counts that element's sites, in the structure's order.", "The polarisation is averaged over about 0.1 eV."], "caution": "Some of these results are doubtful; see the notes after them.", "values": {"magnetic_order": "ferromagnetic", "kind_of_order_is_decided_in_this_method": false, "net_moment_μB_per_formula_unit": 2.3, "magnetisation_T": 0.068, "site_moments_μB": {"Y1": 0.13, "Y2": 0.15, "Y3": 0.05, "Al": 0.04}, "spin_polarisation_at_fermi_level_percent": 9, "list_of_orders": [{"order": "another order", "energy_meV_per_magnetic_atom": -0.2}, {"order": "parallel spins", "energy_meV_per_magnetic_atom": 0}, {"order": "no moments", "energy_meV_per_magnetic_atom": 14.6}]}, "structure": {"cell": {"a": 9.768, "c": 9.491}, "sites": [["Y", "2a", 0, 0, 0], ["Y", "6h", 0.5436, 0.0872, 0.25], ["Y", "12k", 0.205, 0.41, 0.0597], ["Pd", "2c", "1/3", "2/3", 0.25], ["Al", "6h", 0.8827, 0.7654, 0.25]], "relaxed_in": "r²SCAN", "starting_structure": "a calculated one from the Open Quantum Materials Database"}, "ground_state": {"method": "r²SCAN", "program": "dft", "energy_above_hull_meV_per_atom": 7}, "notes_on_the_results": {"notes": ["By their coarse meshes of k-points, the list's energies can be several meV off.", "The magnetic order is undecided, since the lowest states are too close to rank with confidence. One of them has opposed spins and no net moment, and the values are for another. DFT often gives a metal weak moments that the real one lacks, so this one's may not be real.", "No state is clearly lower than this one, of those found from 23 collinear starts. The list's distances and energies, per magnetic atom, are from rougher runs with fewer k-points, on the structure relaxed from parallel spins. With the full k-points, and relaxed only where that promised a gain, the best other state lies 0.2 meV per magnetic atom lower. That is so slight that parallel spins are shown by convention. Most of the moment lies outside the spheres of the atoms that count as magnetic, so these energies aren't couplings between those atoms' spins. The atoms that count as magnetic here are 2/5 of the Y."]}}